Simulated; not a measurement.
{"formula": "K2Na2HgP2", "space_group": "R-3m", "property": "band gap", "method": {"name": "HSE06, without phonons or spin–orbit coupling, but for the values that name the coupling", "program": "dft", "known_error": "In our tests on 150 semiconductors to which it gave 1 to 4 eV, HSE06 missed the measured gap by 0.3 eV on average, and was up to about 1 eV too narrow in ionic ones."}, "notes": ["The change that spin–orbit coupling makes to the gap is from HSE06 made self-consistent with it."], "values": {"band_gap_eV": 1.68, "gap_type": "direct", "valence_top_at": "Γ", "conduction_bottom_at": "Γ", "least_direct_gap_eV": 1.68, "band_gap_with_spin_orbit_eV": 1.66, "least_direct_gap_with_spin_orbit_eV": 1.66}, "structure": {"cell": {"a": 5.176, "c": 27.637}, "sites": [["K", "6c", 0, 0, 0.2051], ["Na", "6c", 0, 0, 0.3926], ["Hg", "3a", 0, 0, 0], ["P", "6c", 0, 0, 0.086]], "relaxed_in": "r²SCAN+rVV10", "starting_structure": "a calculated one, made by putting other elements into a structure from the Materials Project or the Crystallography Open Database and relaxing it with the learned potential PET-OMat"}, "ground_state": {"method": "r²SCAN+rVV10", "program": "dft", "energy_above_hull_meV_per_atom": 26, "band_gap_eV": 1.3, "band_gap_with_spin_orbit_eV": 1.25, "magnetic_order": "none"}, "run_times": {"this_property": ["HSE06 single point with band energies, 2 runs (7 atoms): 7 s (25 k-points, bands at 1 k-point) and 22 s (81 k-points, bands at 3 k-points) on 16 vCPUs (Intel Xeon).", "HSE06+SOC single point with band energies (7 atoms, 25 k-points, bands at 1 k-point): 53 s on 16 vCPUs (Intel Xeon).", "Together these used 22 vCPU-minutes."]}}